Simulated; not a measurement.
{"formula": "SrCrF6", "space_group": "Fm-3m", "property": "magnetic ground state among collinear orders", "method": {"name": "r²SCAN+U (U = 1 eV on Cr)", "program": "dft", "known_error": "On oxides and halides with a U in our tests, it told rightly whether a magnet has a net moment or is an antiferromagnet in 158 of 184, missed measured ordered moments by 0.3 μB on average, and gave an order to 10 of 11 that really have none. Its competing phases and elements may have used any of our builds. Put on one zero, their energies agreed within 0.13 meV per atom in nine of ten, but about one magnetic run in fifty ended in another state."}, "notes": ["The moments are spins alone, and a site's is that within a sphere whose radius is about 0.4 of its atom's shortest bond.", "In our tests on five chlorides and bromides, the gap in r²SCAN with a U was up to 1.5 eV too narrow. We have tested no fluoride, whose gap may be several eV too narrow."], "caution": "Some of these results are doubtful; see the notes after them.", "structure": {"cell": {"a": 8.467}, "sites": [["Sr", "4a", 0, 0, 0], ["Cr", "4b", 0.5, 0.5, 0.5], ["F", "24e", 0.2845, 0, 0]], "relaxed_in": "r²SCAN+U (U = 1 eV on Cr)", "starting_structure": "a calculated one from the Alexandria database"}, "values": {"magnetic_order": "ferromagnetic", "kind_of_order_is_decided_in_this_method": false, "net_moment_μB_per_formula_unit": 2.0, "magnetisation_T": 0.15, "site_moments_μB": {"Cr": 1.63}, "list_of_orders": [{"order": "parallel spins", "energy_meV_per_magnetic_atom": 0}, {"order": "spins opposed in half of the Cr–Cr pairs at 5.99 Å", "energy_meV_per_magnetic_atom": 0.1}, {"order": "spins opposed in 2/3 of the Cr–Cr pairs at 5.99 Å", "energy_meV_per_magnetic_atom": 0.2}, {"order": "no moments", "energy_meV_per_magnetic_atom": 2073}]}, "ground_state": {"method": "r²SCAN+U", "program": "dft", "energy_above_hull_meV_per_atom": 43}, "notes_on_the_results": {"notes": ["By their coarse meshes of k-points, the list's energies can be several meV off.", "The lowest orders that were compared lie within 1 meV per magnetic atom of each other, so in this method the crystal would order only below about 10 K, if at all, unless other pairs of spins couple more strongly.", "The crystal lies 43 meV per atom above another structure of this formula, one from the Materials Project in space group C2/m.", "The magnetic order is undecided, since the lowest states are too close to rank with confidence. One of them has opposed spins and no net moment, and the values are for another.", "This is the lowest state found from four collinear starts. The list's distances and energies, per Cr, are from rougher runs with fewer k-points, on the structure relaxed from parallel spins. With the full k-points, and relaxed only where that promised a gain, the best other state lies 0.1 meV per Cr higher. The gap depends on the order: in r²SCAN+U and on the same k-points, another state, with opposed spins and no net moment, has a gap that is 0.09 eV wider. In the list, the state at +2073 is a metal.", "The electrons with a U may settle in several states, and this is the lowest that a search found in this cell. The orbitals with a U have less symmetry than the starting structure, and the atoms were free to follow. A run that starts from free atoms' orbitals, with high parallel spins, ends instead in a metal. That lies 43 meV per atom above the lowest state that a search of the orbitals finds, with both on a starting guess that a learned potential had relaxed and DFT hadn't."]}}